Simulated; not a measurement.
{"step": "Si(CH3)2* → SiCH3* + CH3*", "face": "W(110)", "about": "Part of a network of reactions for the thermal atomic layer deposition of W on itself. The slab was cut from the crystal at rev-vdW-DF2's lattice (a = 3.172 Å), and is 6.7 Å thick, with its lowest 50% of atoms held. In rev-vdW-DF2's tests of this slab with Cl, CO and an adatom, a finer k-mesh than the energies' moved an energy of adsorption by up to 0.04 eV (2.1%), a wider cell (where the site was the same) by 0.010 eV (0.5%), and more held layers by 0.02 eV (0.8%), where the percentages are of those energies' mean size.", "method": "Plane-wave PAW DFT in our DFT code. rev-vdW-DF2 made the structures and vibrations, from starts that learned potentials proposed, and r²SCAN+rVV10, optB88-vdW and RPBE are single points on those structures. optB88-vdW is close kin to rev-vdW-DF2, so their agreement shows little, and RPBE has no dispersion, so it binds large fragments too weakly. A star marks what is adsorbed. Each fragment is alone in its cell on a clean face, where a film that grows is crowded and rough. Energies are electronic, with no zero-point energy unless they say so. The slab is W64, with its lowest 32 atoms held, in a cell of 1.14 nm² by 25 Å, with a dipole correction. Its k-mesh is 3×3 for structures and 3×3 for energies, which are extrapolated from a Gaussian smearing of 0.2 eV. Each energy had a search for lower electronic states. rev-vdW-DF2's also tested for a magnet, and the other methods have spin only where it found one. Wavenumbers are with the slab held still, so by the reduced mass the stretch of a bond to one of its atoms is too low, by up to about half where that atom is much the lighter. Reactants and products are each at their lowest found, and apart, from runs that aren't among those timed here. Atoms count as bonded within 1.22 times the sum of their covalent radii plus 0.1 Å, and hollows of different stacking aren't told apart.", "search": "The learned potential PET-MAD began 18 scans and 40 guesses with the bonds half made, and refined the lowest, which it also tried at 24 other places. Another learned potential climbed from 32 copies of the lowest tops. DFT tried 2 of the lowest paths, and a lower one may exist. Moves between sites and conformers are taken to be faster than the step. One calculator jumped between all these structures, which is the likely cause of any warning on its trajectory's energy.", "known_errors": ["Against 15 barriers of small molecules on Ru, Rh, Ir and NiAl, derived from measurements (three are those of functionals that match molecular beams, one of them RPBE), the mean absolute error was 0.41 eV (46% of the mean size) in rev-vdW-DF2, 0.50 (55%) in r²SCAN+rVV10, 0.35 (39%) in optB88-vdW and 0.16 (18%) in RPBE. On average rev-vdW-DF2 put the 7 from the gas 0.56 eV (77%) too low, the 5 splittings on the surface 0.29 eV (31%) too low and the 3 recombinations 0.28 eV (22%) too high. In rev-vdW-DF2, 29 differences between them of over 0.2 eV (0.87 on average) were 58% off, and 86% had the right sign. So rev-vdW-DF2 missed our pass mark (0.2 eV and 25%, with differences under 50% off and 85% right in sign). RPBE met it. Trends between faces are barely tested. No measured case had a halogen, a precursor or a large ligand, or was on Mo or a silicide.", "A random 162 steps were searched again on PET-MAD alone, about three times as hard and from another seed. In rev-vdW-DF2 its top was over 0.1 eV lower (about 14% of a typical barrier) in 24, and that much higher in 11. Only 10 of the lower ones were converged saddles that lead to the products, and those were at most 0.5 eV lower.", "As a test of the program alone, VASP made r²SCAN+rVV10 single points on the same structures for 1099 steps of smaller fragments without spin. Its barriers differed from our DFT code's by a mean 0.004 eV (0.6% of their mean size), and by at most 0.03."], "outcome": "The top is a saddle that was converged on DFT's forces, with a negative curvature along its mode. DFT relaxations from its two sides gave the structures before and after it. Those could stop at 0.05 eV/Å, so either may be a shelf and no true minimum.", "top_above_the_reactants_eV": {"rev-vdW-DF2": 0.16, "r²SCAN+rVV10": 0.16, "optB88-vdW": 0.16, "RPBE": 0.15, "range": "0.01 eV, 6% of their mean size (0.00 eV without RPBE)"}, "reaction_energy_eV": {"rev-vdW-DF2": -1.01, "r²SCAN+rVV10": -1.18, "optB88-vdW": -0.92, "RPBE": -0.95, "range": "0.26 eV, 26% of their mean size (0.26 eV without RPBE)", "signs": "agree"}, "rates": {"about": "By transition-state theory, at kT/h over the highest in free energy of the top and the two sides, with no tunnelling, diffusion or count of equivalent paths. Where two fragments meet, a constant is per site, and is to be multiplied by both coverages. The adsorbate's atoms vibrate harmonically on a rigid slab, with imaginary modes and those under 50 cm⁻¹ raised to that, which understates the entropy of what is loosely bound.", "°C": [200, 300, 400], "forward": {"rev-vdW-DF2_zero_point_change_to_the_top_eV": -0.02, "rev-vdW-DF2_prefactor_over_the_top_at_300_°C_per_s": "4.5e+12", "log10_rate_constant_per_s": {"rev-vdW-DF2": [11.2, 11.5, 11.7], "r²SCAN+rVV10": [11.1, 11.4, 11.6], "optB88-vdW": [11.1, 11.4, 11.6], "RPBE": [11.2, 11.5, 11.7], "range": [0.1, 0.1, 0.1], "range_without_RPBE": [0.1, 0.1, 0.1]}}, "backward": {"rev-vdW-DF2_zero_point_change_to_the_top_eV": 0.03, "rev-vdW-DF2_prefactor_over_the_top_at_300_°C_per_s": "4.4e+12", "log10_rate_constant_per_s": {"rev-vdW-DF2": [-0.1, 2.1, 3.7], "r²SCAN+rVV10": [-2.1, 0.5, 2.3], "optB88-vdW": [0.8, 2.9, 4.4], "RPBE": [0.5, 2.6, 4.1], "range": [2.9, 2.4, 2.1], "range_without_RPBE": [2.9, 2.4, 2.1]}}}, "in_rev-vdW-DF2": {"apart": {"Si(CH3)2*": "Si to 4 W; C to 1 W", "CH3*": "C to 3 W", "SiCH3*": "Si to 4 W"}, "along_the_path": {"before": {"eV_against_the_top_on_the_structures_mesh": -0.16, "parting_Si5–C6_Å": 1.96, "bonded": "Si to 4 W; C to 1 W"}, "top": {"eV_against_the_top_on_the_structures_mesh": 0.0, "parting_Si5–C6_Å": 2.33, "bonded": "Si to 4 W; C to 1 W"}, "after": {"eV_against_the_top_on_the_structures_mesh": -0.89, "parting_Si5–C6_Å": 3.48, "bonded": "Si to 4 W; C to 2 W; H to 1 W"}}, "at_the_top": {"bonds_to_the_slab_Å": {"Si5–W(s)": [2.5, 2.5, 2.62, 3.02], "C6–W(s)": [2.37]}, "own_bonds_Å": {"C1–H2": 1.1, "C1–H3": 1.1, "C1–H4": 1.1, "C1–Si5": 1.88, "Si5–C6": 2.33, "C6–H7": 1.11, "C6–H8": 1.1, "C6–H9": 1.1}, "bader_charge_e": -0.32, "bader_charges_e": {"C1": -0.7, "H2": 0.03, "H3": 0.03, "H4": 0.03, "Si5": 0.72, "C6": -0.49, "H7": 0.02, "H8": 0.02, "H9": 0.02}, "work_function_eV": {"clean": 5.02, "with_it": 4.56}, "d_band_centre_of_the_bonded_atoms_when_clean_eV": 0.0, "largest_move_of_a_slab_atom_Å": 0.2, "wavenumbers_cm-1": "294i 82 121 126 137 189 217 232 286 322 475 694 698 736 772 1141 1219 1365 1378 1395 1399 2868 2939 2968 3024 3025 3035", "structure_Å": "C1 0.00 0.00 3.63; H2 -0.90 0.64 3.62; H3 0.80 0.53 4.16; H4 -0.23 -0.93 4.16; Si5 0.47 -0.34 1.84; C6 2.28 -1.61 2.56; H7 3.17 -2.24 2.37; H8 1.60 -2.24 3.15; H9 2.65 -0.76 3.15; W(s) 1.26 1.15 -0.01; W(s) 2.14 -1.52 0.20; W(s) -1.51 1.07 0.05; W(s) -0.67 -1.57 -0.01"}}, "run_times": ["a search for a fragment's poses with the learned potential PET-MAD (73 atoms): 314 s on 16 vCPUs (AMD EPYC).", "a search for a step's saddles with the learned potential PET-MAD (73 atoms): 679 s on 16 vCPUs (Intel Xeon).", "rev-vdW-DF2 search for a saddle and its ends in our DFT code, with the learned potential PET-MAD choosing the steps (73 atoms): 1,182 s on 16 vCPUs (Intel Xeon).", "rev-vdW-DF2 relaxation of a slab in our DFT code (64 atoms): 78 s on 16 vCPUs (Intel Xeon).", "rev-vdW-DF2 single point on a slab in our DFT code, with a search for lower electronic states, 3 runs (64 to 73 atoms): 122 to 677 s each on 16 vCPUs (AMD EPYC, Intel Xeon).", "r²SCAN+rVV10 single point on a slab in our DFT code, with a search for lower electronic states, 2 runs (64 to 73 atoms): 146 to 151 s each on 16 vCPUs (AMD EPYC).", "optB88-vdW single point on a slab in our DFT code, with a search for lower electronic states, 2 runs (64 to 73 atoms): 45 to 65 s each on 16 vCPUs (AMD EPYC).", "RPBE single point on a slab in our DFT code, with a search for lower electronic states, 2 runs (64 to 73 atoms): 29 to 132 s each on 16 vCPUs (AMD EPYC, Intel Xeon).", "searches for saddles and their ends with a learned potential, and not DFT (73 atoms): 12 s on one shared H100.", "rev-vdW-DF2 force constants of an adsorbate by finite differences in our DFT code, 2 runs (73 atoms): 690 to 1,022 s each on 16 vCPUs (AMD EPYC)."]}